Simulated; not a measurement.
{"formula": "GeO2", "space_group": "P3_121", "property": "relaxed structure and ground state", "method": {"name": "vdW-DF-cx", "program": "VASP 6.6.1", "in_general": "The crystal is relaxed with density functional theory in VASP, a plane-wave PAW code, using vdW-DF-cx, a nonlocal van der Waals functional, with spin. DFT starts from a learned potential's guess (PET-MAD or PET-OMat) where that lies near the starting structure, and from the starting structure too where the guess goes far. A few collinear magnetic orders are tried wherever a moment survives, and the relaxation keeps the starting symmetry unless such an order lowers it. All this is at 0 K, for perfectly ordered crystals, without zero-point energy, spin–orbit coupling or a Hubbard U. VASP gives the energies, forces and stresses, and our own optimiser moves the atoms and the cell, with the stress corrected for the finite cutoff."}, "structure": {"cell": {"a": 4.951, "c": 5.694}, "sites": [["Ge", "3a", 0.4483, 0, "1/3"], ["O", "6c", 0.0822, 0.6918, 0.4193]], "relaxed_in": "vdW-DF-cx", "starting_structure": "a measured one from the Crystallography Open Database", "before_relaxation": {"space_group": "P3_121", "cell": {"a": 4.989, "c": 5.653}, "sites": [["Ge", "3a", 0.4512, 0, "1/3"], ["O", "6c", 0.0952, 0.6978, 0.4238]]}}, "values": {"volume_Å3_per_atom": 13.43, "density_g_per_cm3": 4.31, "formation_energy_eV_per_atom": -1.681, "band_gap_eV": 3.41, "least_direct_gap_eV": 3.46, "magnetic_order": "none"}, "measured": ["Measured at 298 K: a = 4.989 Å and c = 5.653 Å (Lignie et al., Journal of Applied Crystallography, 2012; COD 2300365). The relaxed volume is 0.8% smaller. In the measured cell, the relaxed fractional coordinates put every atom within 0.07 Å of its measured place."], "notes_on_the_results": {"notes": ["Relaxed GeO₂: space group P3_121, 9 atoms in the primitive cell, 13.43 Å³ per atom, 4.31 g/cm³", "Neighbours: Ge has 4 O at 1.76 Å [GeO₄ tetrahedron, angles 105 to 114°]. O has 2 Ge at 1.76 Å (127° apart). The shortest Ge–Ge distance is 3.15 Å.", "Formation energy: −1.681 eV per atom, from Ge (space group Fd-3m) and O₂ molecules.", "Magnetism: no moments survive from a start with parallel spins.", "Band gap (vdW-DF-cx): 3.41 eV, indirect, from a point near k = (0.41, 0, 0.09) to Γ. The least direct gap is 3.46 eV, at Γ. Here k is in the reciprocal axes of the conventional cell."]}, "run_times": {"this_calculation": ["VASP, vdW-DF-cx single point, 2 runs (9 atoms): 34 s (4×4×4 k-mesh, spin-polarised, light settings) and 40 s (180 k-points) on 16 vCPUs (AMD EPYC).", "The learned potential PET-OMat, finite-difference Hessian to precondition DFT's relaxation (9 atoms): 8 s on 4 vCPUs (AMD EPYC).", "VASP, vdW-DF-cx relaxation (9 atoms, 4×4×4 k-mesh, 4 steps): 80 s on 16 vCPUs (AMD EPYC).", "VASP, vdW-DF-cx single point with band energies (9 atoms, 100 k-points, bands at 113 k-points): 73 s on 16 vCPUs (AMD EPYC).", "Together these used 61 vCPU-minutes."]}}